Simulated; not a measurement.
{"formula": "Pb2ZrTiO6", "space_group": "I4mm", "property": "vacancy", "of": {"defect": "Ti vacancy", "charge": 0}, "method": {"name": "r²SCAN supercell, relaxed in a fixed cell", "program": "dft", "known_error": "In 25 pure metals the vacancy's energy was 0.3 eV from the measured one on average and up to 1.1 eV off, and five vacancies other than O's in compounds with a gap were 0.2 to 1.1 eV too low; no alloy or metallic compound was checked, and of magnetic compounds only two oxides, whose O vacancies were 0.3 and 0.9 eV too high."}, "notes": ["Those differ slightly, which adds to the error of any difference between the runs, and can by itself fail a check.", "Only the neutral defect was calculated, though in a crystal with a gap a charged one may cost less.", "The values leave out spin–orbit coupling.", "The remaining notes are on the crystal's structure and ground state.", "The gap in r²SCAN is typically 20 to 30% too narrow, by our tests."], "caution": "The crystal's structure or ground state is in some doubt; see the notes after the results.", "values": {"formation_energy_with_its_atom_put_in_its_element_eV": null, "element_as": null, "change_of_net_moment_muB": null}, "structure": {"cell": {"a": 5.679, "c": 8.428}, "sites": [["Pb", "4b", 0, 0.5, 0], ["Zr", "2a", 0, 0, 0.2235], ["Ti", "2a", 0, 0, 0.7208], ["O", "2a", 0, 0, 0.4527], ["O", "2a", 0, 0, 0.9351], ["O", "8c", 0.2427, 0.2427, 0.6829]], "relaxed_in": "r²SCAN", "starting_structure": "an ordered model of a disordered alloy, made by putting other elements into a structure from the Materials Project or the Crystallography Open Database and relaxing it with the learned potential PET-OMat"}, "ground_state": {"method": "r²SCAN", "program": "dft", "energy_above_hull_meV_per_atom": 31, "magnetic_order": "none"}, "notes_on_the_results": {"notes": ["Its energy isn't settled. Of the 35 atoms over 5.7 Å away, it moves 2 by more than the 0.5 Å that is allowed. The largest such move is O's 0.94 Å, so the supercell may be too small for it, or the crystal unstable. In a supercell of 80 atoms that repeats every 11.4 Å, the calculation gave 13.64 eV for the vacancy, against ω-Ti (space group P6/mmm, lower in r²SCAN than its usual form). A lone vacancy's energy in this crystal may be very different, so nothing here counts as a value. A learned potential (PET-OMat) gave DFT its first guess. Six further starting structures for DFT had a new bond or two between the vacancy's anions. Those gave no clearly lower form.", "The remaining notes are on the crystal's structure and ground state.", "Another structure of this formula, one from the Materials Project in space group P4mm, lies 10 meV per atom below the crystal."]}, "run_times": {"this_property": ["The learned potential PET-OMat, relaxations of a supercell with a vacancy (79 atoms, 1 defect position): 82 s on 16 vCPUs (Intel Xeon).", "r²SCAN relaxation in a fixed cell, 17 runs (2×2×2 k-mesh): from 41 s (79 atoms, 9 steps) to 2.8 min (79 atoms, spin-polarised, 13 steps) on 16 vCPUs (AMD EPYC), summing to 28 min.", "r²SCAN single point, 26 runs: from 33 s to 3.8 min (both of those: 79 atoms, 2×2×2 k-mesh, spin-polarised) on 16 vCPUs (AMD EPYC), summing to 27 min.", "r²SCAN single point, 3 runs: from 6 s (10 atoms, 4×4×4 k-mesh) to 30 s (79 atoms, 2×2×2 k-mesh) on 4 vCPUs (AMD EPYC), summing to 42 s.", "r²SCAN single point, 2 runs (79 atoms, 2×2×2 k-mesh, spin-polarised): 1.8 to 2.3 min each on 16 vCPUs (AMD EPYC).", "Together these used 16 vCPU-hours.", "Its runs, timed or not, include those on the perfect crystal, but not any shared ones behind its element's energy."]}}